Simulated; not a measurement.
{"fragment": "N", "formula": "N", "covered_by": "O*, 10 in the cell, or 10.7 a nm²", "face": "NiAl(110)", "about": "Part of a network of reactions for the thermal atomic layer deposition of NiAl on itself. The slab was cut from the crystal at rev-vdW-DF2's lattice (a = 2.881 Å), and is 6.2 Å thick, with its lowest 50% of atoms held and Al and Ni outermost. In rev-vdW-DF2 it had the lowest surface energy of 8 endings of 5 low-index faces that aren't polar, each in its smallest cell, at chemical potentials midway between those of the film's equilibria with its two neighbouring solids. In rev-vdW-DF2's tests of this slab with Cl, CO and an adatom, a finer k-mesh than the energies' moved an energy of adsorption by up to 0.02 eV (1.2%), a wider cell (where the site was the same) by 0.01 eV (1.1%), and more held layers by 0.04 eV (2.9%), where the percentages are of those energies' mean size.", "method": "Plane-wave PAW DFT in our DFT code. rev-vdW-DF2 made the structures and vibrations, from starts that learned potentials proposed, and r²SCAN+rVV10, optB88-vdW and RPBE are single points on those structures. optB88-vdW is close kin to rev-vdW-DF2, so their agreement shows little. RPBE has no dispersion, so it binds large fragments too weakly, to the slab and to each other. A star marks what is adsorbed. Energies are electronic, with no zero-point energy unless they say so. PET-MAD ran with D3 dispersion. The slab is Al32Ni32, with its lowest 32 atoms held, in a cell of 0.94 nm² by 20 Å, with a dipole correction. Its k-mesh is 2×2 shifted for structures and 3×3 for energies, which are extrapolated from a Gaussian smearing of 0.2 eV. Each energy had a search for lower electronic states. rev-vdW-DF2's also tested for a magnet, and the other methods have spin only where it found one. In a bond or a structure the slab's atoms are marked (s) and the layer's (l), and z is from the slab's highest atom under the layer alone. Atoms count as bonded within 1.22 times the sum of their covalent radii plus 0.1 Å, and hollows of different stacking aren't told apart. Wavenumbers are with the slab held still, so by the reduced mass the stretch of a bond to one of its atoms is too low, by up to about half where that atom is much the lighter. The layer is held still too, so the stretch of a heavy atom's bond to one of its light atoms can be several times too low. The layer's copies are spectators, and whatever the equation names is added to them. Every structure has that same count, which stay whole on the slab but are arranged anew, and its energy is taken against the layer alone, as its own search arranged it, which needn't be the lowest way. What is added can squeeze the spectators into the rest of a small cell, which can cost more than on a wide face at this coverage. Only a metal atom that is added, bare or in a complex, may bond to spectators, and not if one of its ligands is their like. Any other bond to one counts as another species, and so as another step. Whether such a layer would form, or last at a process's temperature, isn't tested here.", "the_layer_alone_in_rev-vdW-DF2": {"copies_by_their_bonds": {"O to 2 Al and 1 Ni": 8, "O to 2 Al": 2}, "it_rebuilds_the_face": "It moves atoms of the slab by up to about 1.0 Å."}, "known_errors": ["Against 9 binding energies of H, O and small molecules on Ru, Rh and Ir, derived from measurements, the mean absolute error was 0.33 eV (29% of the mean size) in rev-vdW-DF2, 0.49 (43%) in r²SCAN+rVV10, 0.33 (29%) in optB88-vdW and 0.29 (25%) in RPBE. In rev-vdW-DF2, all of them were too strong. RPBE's error is mostly that of NH₃ and two alkanes, which it binds too weakly or not at all. In rev-vdW-DF2, 7 differences between them of over 0.2 eV (0.61 on average) were 25% off, and 100% had the right sign. So rev-vdW-DF2 missed our pass mark (0.2 eV and 25%, with differences under 50% off and 85% right in sign). Trends between faces are barely tested. No measured case had a halogen, a precursor or a large ligand, or was on Mo or a compound.", "That check is of clean faces. Among spectators only two values were checked, water's binding among O on Ru and CO's barrier to burning among O on Rh (with 0.44 of a layer, against the measured 0.5), and the mean absolute error was 0.18 eV (20% of the mean size) in rev-vdW-DF2, 0.33 (37%) in r²SCAN+rVV10, 0.18 (21%) in optB88-vdW and 0.27 (30%) in RPBE. These are too few for a pass.", "A lower arrangement may exist. A fragment that is no step's reactant has seldom had such a start.", "Of 161 random states and tops on covered faces, a search twice as long from another seed found one lower by over 0.1 eV for 29 (18%), by 1.12 eV at most, and only a higher one for 25. It found one for 1 of the 2 that had none.", "In 14 random cases with no spin in the narrower cells, VASP's r²SCAN+rVV10 gave the saddles' heights over their two ends within 0.008 eV of this program's on average (1.0% of their mean size), and 0.04 eV at worst."], "search": "The learned potential PET-MAD relaxed 56 starts, and then 32 changes to the lowest. Some were set aside, as it bonded to a spectator (1 start); one of the slab's atoms left its site (1 start). Another learned potential relaxed the lowest again. DFT relaxed 4 of the proposed structures.", "reaction": "NH3(g) → N* + 1.5 H2(g)", "its_energy_eV": {"covered": {"rev-vdW-DF2": 0.3, "r²SCAN+rVV10": 0.19, "optB88-vdW": 0.16, "RPBE": 0.87, "range": "0.71 eV, 187% of their mean size (0.14 eV without RPBE)", "signs": "agree"}, "clean": {"rev-vdW-DF2": 0.43, "r²SCAN+rVV10": 0.43, "optB88-vdW": 0.32, "RPBE": 0.94}}, "rise_from_the_clean_face_eV": {"rev-vdW-DF2": -0.13, "r²SCAN+rVV10": -0.24, "optB88-vdW": -0.16, "RPBE": -0.06, "range": "0.18 eV, 122% of their mean size (0.11 eV without RPBE)", "signs": "agree"}, "in_rev-vdW-DF2": {"bonded": "N to 3 Al and 2 Ni", "bonded_on_the_clean_face": "N to 3 Al and 2 Ni", "bonds_to_the_slab_Å": {"N1–Ni(s)": [1.88, 1.9], "N1–Al(s)": [1.88, 1.88, 2.2]}, "bader_charge_e": -1.95, "work_function_eV": {"the_layer_alone": 5.43, "with_it": 5.39}, "wavenumbers_cm-1": "320 612 671", "to_the_nearest_spectators_Å": ["N1–O(l) 3.08", "N1–O(l) 3.08", "N1–O(l) 3.12"], "structure_Å": "N1 0.00 0.00 -0.71; Al(s) 0.00 0.00 -2.91; Al(s) -1.52 1.09 -0.50; Al(s) 1.53 -1.07 -0.50; Ni(s) -1.05 -1.48 -1.27; Ni(s) 1.04 1.47 -1.24; O(l) -2.88 0.34 0.31; O(l) 1.28 -2.60 0.32; O(l) -1.30 2.72 0.11"}, "notes_on_the_results": {"doubts": ["N*, with the layer, moves an atom of the slab by about 1.44 Å, so it doesn't simply lie on the face as that was cut."]}, "run_times": ["a search for a fragment's layers with the learned potential PET-MAD (80 atoms): 1,300 s on 16 vCPUs (AMD EPYC).", "anneals by molecular dynamics, and relaxations with a learned potential, and not DFT (74 atoms): 142 s on one shared H100.", "relaxations with a learned potential, and not DFT, 2 runs (74 to 75 atoms): 1 to 2 s each on one shared H100.", "rev-vdW-DF2 relaxation of a slab in our DFT code, 9 runs (74 to 75 atoms): 32 to 129 s each on 16 vCPUs (AMD EPYC, Intel Xeon).", "rev-vdW-DF2 single point on a slab in our DFT code, with a search for lower electronic states, 4 runs (74 to 75 atoms): 15 to 207 s each on 16 vCPUs (AMD EPYC, Intel Xeon).", "a search for a fragment's poses with the learned potential PET-MAD (65 atoms): 77 s on 16 vCPUs (AMD EPYC).", "a search for a fragment's poses among spectators with the learned potential PET-MAD (75 atoms): 156 s on 16 vCPUs (Intel Xeon).", "r²SCAN+rVV10 single point on a slab in our DFT code, with a search for lower electronic states, 2 runs (74 to 75 atoms): 248 to 254 s each on 16 vCPUs (Intel Xeon).", "optB88-vdW single point on a slab in our DFT code, with a search for lower electronic states, 2 runs (74 to 75 atoms): 25 to 32 s each on 16 vCPUs (AMD EPYC).", "RPBE single point on a slab in our DFT code, with a search for lower electronic states, 2 runs (74 to 75 atoms): 17 to 48 s each on 16 vCPUs (AMD EPYC, Intel Xeon).", "rev-vdW-DF2 force constants of an adsorbate by finite differences in our DFT code (75 atoms): 70 s on 16 vCPUs (AMD EPYC)."]}